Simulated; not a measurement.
{"formula": "AlSbTe3", "space_group": "P2_1/m", "property": "band gap", "method": {"name": "HSE06, without phonons or spin–orbit coupling, but for the values that name the coupling", "program": "dft", "known_error": "In our tests on 27 semiconductors to which it gave under 1 eV, HSE06 missed the measured gap by 0.2 eV on average."}, "notes": ["HSE06's band edges were sought on its k-mesh, at points where the ground state's bands lie at or near their edges, and where its own levels pointed to a narrower gap. So a place that symmetry doesn't fix is usually taken from those bands, and is only rough.", "The change that spin–orbit coupling makes to the gap is from HSE06 made self-consistent with it.", "In our tests on 16 gaps under 4 eV, HSE06 with the coupling was 0.2 eV narrower than measured on average, and it can be 1 eV narrower in an ionic crystal.", "Coordinates of k are in the reciprocal axes of the conventional cell."], "caution": "Some of these results are doubtful; see the notes after them.", "values": {"band_gap_eV": 0.27, "gap_type": "indirect", "valence_top_at": "near k = (0.5, 0.11, −0.07)", "conduction_bottom_at": "near k = (0.01, 0, −0.28)", "least_direct_gap_eV": 0.35, "least_direct_gap_at": "near k = (0.01, 0, −0.39)", "band_gap_with_spin_orbit_eV": 0.19, "least_direct_gap_with_spin_orbit_eV": 0.29}, "structure": {"cell": {"a": 8.065, "b": 4.054, "c": 10.854, "beta": 92.08}, "sites": [["Al", "2e", 0.046, 0.25, 0.3838], ["Sb", "2e", 0.2884, 0.25, 0.9284], ["Te", "2e", 0.4933, 0.25, 0.1766], ["Te", "2e", 0.7756, 0.25, 0.521], ["Te", "2e", 0.9976, 0.25, 0.1515]], "relaxed_in": "r²SCAN+rVV10", "starting_structure": "a calculated one from the Alexandria database"}, "ground_state": {"method": "r²SCAN+rVV10", "program": "dft", "energy_above_hull_meV_per_atom": 113, "band_gap_eV": 0.07, "band_gap_with_spin_orbit_eV": 0.0, "magnetic_order": "none"}, "notes_on_the_results": {"notes": ["In so narrow a gap the coupling may have inverted the bands, which this calculation doesn't check.", "The remaining notes are on the crystal's structure and ground state.", "Spin–orbit coupling takes the ground state's density of states at the Fermi level from 0.00 to 0.05 per eV per atom."]}, "run_times": {"this_property": ["HSE06 single point with band energies, 15 runs (10 atoms): from 17 s (18 k-points, bands at 7 k-points) to 37 s (48 k-points, bands at 10 k-points) on 16 vCPUs (AMD EPYC), summing to 6.5 min.", "HSE06+SOC single point with band energies, 4 runs (10 atoms, 30 k-points): from 1.9 min (bands at 5 k-points) to 2.3 min (bands at 14 k-points) on 32 vCPUs (AMD EPYC), summing to 8.7 min.", "Together these used 6.3 vCPU-hours."]}}